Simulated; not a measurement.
{"formula": "NaCo5S8", "space_group": "C2/m", "property": "spin–orbit splittings at the band edges", "method": {"name": "r²SCAN with spin–orbit coupling", "program": "dft", "known_error": "In our tests on 11 semiconductors with no atom heavier than tellurium, r²SCAN's split-off energies were typically 5% under the measured ones (in Carrier and Wei, arXiv:cond-mat/0403409), while its gaps are usually too narrow, and its spin splittings have had only one test against measurement (Sakano et al., arXiv:1205.3005)."}, "notes": ["The bands, and so the gap, were made self-consistent with spin–orbit coupling, with no atom moved.", "The crystal has an inversion, which with time reversal keeps every level twofold, so no band's spins are split.", "Coordinates of k are in the reciprocal axes of the conventional cell."], "structure": {"cell": {"a": 17.304, "b": 3.316, "c": 8.099, "beta": 108.1}, "sites": [["Na", "2a", 0, 0, 0], ["Co", "2d", 0, 0.5, 0.5], ["Co", "4i", 0.157, 0, 0.4639], ["Co", "4i", 0.2028, 0, 0.8244], ["S", "4i", 0.0793, 0, 0.6296], ["S", "4i", 0.2618, 0, 0.3487], ["S", "4i", 0.3253, 0, 0.0199], ["S", "4i", 0.4212, 0, 0.6828]], "relaxed_in": "r²SCAN", "starting_structure": "a calculated one from the Alexandria database"}, "values": {"r²SCAN_gap_without_the_coupling_eV": 0.52, "r²SCAN_gap_with_the_coupling_eV": 0.52, "valence_top_at": "near k = (0.69, 0, 0.24)", "conduction_bottom_at": "near k = (0, 0.21, 0.49)", "valence_spin_splitting_meV": 0, "valence_spin_splitting_coefficient_α_eV_Å": 0, "conduction_spin_splitting_meV": 0, "conduction_spin_splitting_coefficient_α_eV_Å": 0}, "ground_state": {"method": "r²SCAN", "program": "dft", "energy_above_hull_meV_per_atom": 40, "magnetic_order": "none"}, "notes_on_the_results": {"notes": ["Without the coupling, neither edge is a threefold level that lies clear of the other bands, so no split-off energy is given.", "The remaining notes are on the crystal's structure and ground state.", "At its size, the gap in r²SCAN is typically 20 to 40% too narrow, by our tests, and can be under half the real one."]}, "run_times": {"this_property": ["r²SCAN+SOC single point with band energies (14 atoms, 80 k-points, with a search for the band edges over many further k-points): 33 s on 16 vCPUs (Intel Xeon)."]}}